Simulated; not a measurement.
{"formula": "Sr2NiTaO6", "space_group": "I4/m", "property": "band gap", "method": {"name": "HSE06, without phonons or spin–orbit coupling", "program": "dft", "known_error": "In our tests on 44 magnetic insulators of 3d metals, HSE06 missed the measured gap, mostly an edge of absorption, by 0.7 eV on average, and was usually too wide."}, "notes": ["Whether the gap is direct is judged in the zone of the magnetic cell, which is 4 times as large as the crystal's primitive cell and folds its bands.", "HSE06 can hold up moments and open a false gap in a compound that is really a metal, as many with one d electron or a mixed valence are.", "HSE06 with spin–orbit coupling isn't set up here for magnets.", "Spin–orbit coupling, which is left out, may change this gap.", "The remaining notes are on the crystal's structure and ground state.", "r²SCAN+U can choose the wrong magnetic order, or give one to a crystal that really has none."], "caution": "The crystal's structure or ground state is in some doubt; see the notes after the results.", "values": {"band_gap_eV": 1.46, "gap_type": "indirect", "least_direct_gap_eV": 1.54, "band_gap_with_spin_orbit_eV": null, "sizes_of_the_largest_moments_within_atomic_spheres_μB": {"Ni": 0.9}}, "structure": {"cell": {"a": 5.429, "c": 8.184}, "sites": [["Sr", "4d", 0, 0.5, 0.25], ["Ni", "2a", 0, 0, 0], ["Ta", "2b", 0, 0, 0.5], ["O", "4e", 0, 0, 0.2591], ["O", "8h", 0.2117, 0.278, 0]], "relaxed_in": "r²SCAN+U (U = 2.4 eV on Ni)", "starting_structure": "a calculated one, made by putting other elements into a structure from the Materials Project or the Crystallography Open Database and relaxing it with the learned potential PET-OMat"}, "ground_state": {"method": "r²SCAN+U", "program": "dft", "energy_above_hull_meV_per_atom": 31, "band_gap_eV": 0.0, "band_gap_with_spin_orbit_eV": 0.0, "magnetic_order": "antiferromagnetic", "kind_of_order_is_decided_in_this_method": false}, "notes_on_the_results": {"notes": ["The structure was relaxed as a metal's, since r²SCAN+U leaves it no gap.", "The remaining notes are on the crystal's structure and ground state.", "The magnetic order is undecided, since the lowest states are too close to rank with confidence.", "The Ni ions lie on a symmetry axis and, by a rough count from the net moment, may have their d level partly filled, and no run started from a Jahn–Teller distortion that alternates from ion to ion. So r²SCAN+U could have missed a gap that needs such a distortion, or an order of the orbitals or charges.", "The crystal comes out as a metal with its U, which suits insulators: a U favours moments, and an order of charges or orbitals that would open a gap can be missed."]}, "run_times": {"this_property": ["HSE06 single point with band energies, 2 runs (40 atoms, 36 k-points, spin-polarised): 96 s (bands at 3 k-points) and 1.9 min (bands at 5 k-points) on 32 vCPUs (AMD EPYC)."]}}